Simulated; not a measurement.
{"formula": "Y8CSe4S3", "space_group": "R-3m", "property": "band gap", "method": {"name": "HSE06, without phonons or spin–orbit coupling", "program": "dft", "known_error": "In our tests HSE06 closed several narrow gaps, of up to 0.3 eV, and an optical one of 0.75 eV. A zero can also be false where the real crystal has a lower symmetry."}, "notes": ["The calculation keeps the crystal's symmetry, so it could miss a gap that needs orbitals or charges to order, or atoms to pair."], "values": {"band_gap_eV": 0.0}, "structure": {"cell": {"a": 7.867, "c": 19.739}, "sites": [["Y", "6c", 0, 0, 0.2573], ["Y", "18h", 0.154, 0.846, 0.0716], ["C", "3a", 0, 0, 0], ["Se", "3b", 0, 0, 0.5], ["Se", "9d", 0.5, 0, 0.5], ["S", "9e", 0.5, 0, 0]], "relaxed_in": "r²SCAN", "starting_structure": "a calculated one from the Alexandria database"}, "ground_state": {"method": "r²SCAN", "program": "dft", "energy_above_hull_meV_per_atom": 0, "band_gap_eV": 0.0, "magnetic_order": "none"}, "run_times": {"this_property": ["HSE06 single point with band energies (16 atoms, 50 k-points, bands at 7 k-points): 64 s on 16 vCPUs (AMD EPYC)."]}}